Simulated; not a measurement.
{"formula": "CaAg8Bi3", "space_group": "P3m1", "property": "relaxed structure and formation energy", "method": {"name": "r²SCAN", "program": "our DFT code", "known_error": "On compounds other than oxides and halides in our tests, it missed measured formation enthalpies by 0.06 eV per atom and volumes by 1.6% on average. Its competing phases and elements may have used any of our builds. Put on one zero, their energies agreed within 0.13 meV per atom in nine of ten, but about one magnetic run in fifty ended in another state."}, "notes": ["The values with spin–orbit coupling rest on a further run, with no atom moved. All the others leave it out. In our tests on six compounds, our DFT code and VASP differed by 0.01 eV per atom on average in the coupling's effect on the formation energy.", "The hull is built from a list of measured and predicted phases of these elements, in the same method. Most of those were relaxed by a learned potential and then loosely by DFT, which in a few left the potential's cell as it was.", "In our tests the cohesive energies of 22 transition metals missed by 0.4 eV per atom on average, and a compound carries its elements' errors in proportion.", "Without spin–orbit coupling, which lowers free atoms of Tl, Pb, Bi and Po, the cohesive energy is too high.", "The states at the Fermi level are averaged over about 0.1 eV.", "A label such as Ag1 counts that element's sites, in the structure's order.", "The formation energy is relative to fcc Ca, fcc Ag and rhombohedral Bi.", "Our list of phases has no other structure of this formula, so none was compared."], "structure": {"cell": {"a": 5.698, "c": 9.248}, "sites": [["Ca", "1a", 0, 0, 0], ["Ag", "1b", "1/3", "2/3", 0.0603], ["Ag", "1b", "1/3", "2/3", 0.5602], ["Ag", "3d", 0.1651, 0.8349, 0.3117], ["Ag", "3d", 0.5011, 0.4989, 0.8116], ["Bi", "1a", 0, 0, 0.622], ["Bi", "1c", "2/3", "1/3", 0.1099], ["Bi", "1c", "2/3", "1/3", 0.518]], "relaxed_in": "r²SCAN", "before_relaxation": {"source": "a calculated one from the Alexandria database", "space_group": "P3m1", "cell": {"a": 5.744, "c": 9.32}, "sites": [["Ca", "1a", 0, 0, 0], ["Ag", "1b", "1/3", "2/3", 0.0601], ["Ag", "1b", "1/3", "2/3", 0.5612], ["Ag", "3d", 0.1646, 0.8354, 0.3112], ["Ag", "3d", 0.5018, 0.4982, 0.8123], ["Bi", "1a", 0, 0, 0.6197], ["Bi", "1c", "2/3", "1/3", 0.1194], ["Bi", "1c", "2/3", "1/3", 0.5135]]}}, "values": {"formation_energy_eV_per_atom": -0.065, "energy_above_hull_meV_per_atom": 98, "cohesive_energy_eV_per_atom": 2.72, "band_gap_eV": 0.0, "states_at_fermi_level_per_eV_per_atom": 0.29, "unenhanced_sommerfeld_coefficient_mJ_per_K2_per_mol_of_atoms": 0.68, "density_g_per_cm3": 9.77, "volume_Å3_per_atom": 21.67, "magnetic_order": "none", "formation_energy_with_spin_orbit_eV_per_atom": -0.046, "band_gap_with_spin_orbit_eV": 0.0, "states_at_fermi_level_with_spin_orbit_per_eV_per_atom": 0.28, "dimensions_of_bonding": 3, "is_polar": true, "nearest_neighbours_Å": {"Ag–Ag": 2.82, "Ag–Bi": 3.17, "Ca–Ag": 3.31}, "neighbours": {"Ca": "12 Ag (3 at 3.31 and 9 at 3.34 Å) and 4 Bi (3 at 3.44 and 1 at 3.50 Å)", "Ag1": "6 Ag (3 at 2.83 and 3 at 2.86 Å), 3 Bi at 3.32 Å and 3 Ca at 3.34 Å [icosahedron]", "Ag2": "6 Ag (3 at 2.84 and 3 at 2.85 Å) and 6 Bi (3 at 3.31 and 3 at 3.34 Å) [icosahedron]", "Ag3": "6 Ag at 2.82 to 2.88 Å, 5 Bi (1 at 3.30, 2 at 3.41 and 2 at 3.43 Å) and 1 Ca at 3.31 Å [icosahedron]", "Ag4": "6 Ag (3 at 2.83, 1 at 2.85 and 2 at 2.87 Å), 4 Bi (1 at 3.17, 1 at 3.21 and 2 at 3.35 Å) and 2 Ca at 3.34 Å [icosahedron]", "Bi1": "12 Ag (3 at 3.30, 3 at 3.34 and 6 at 3.35 Å), 3 Bi at 3.43 Å and 1 Ca at 3.50 Å", "Bi2": "12 Ag (3 at 3.21, 3 at 3.32 and 6 at 3.41 Å) and 3 Ca at 3.44 Å", "Bi3": "12 Ag (3 at 3.17, 3 at 3.31 and 6 at 3.43 Å) and 3 Bi at 3.43 Å"}, "lowest_mixture_of_other_formulas": [{"formula": "Ag", "share_of_atoms": 0.583}, {"formula": "CaAgBi", "space_group": "P6_3mc", "share_of_atoms": 0.25, "formation_energy_eV_per_atom": -0.652, "structure_is_from": "the Materials Project"}, {"formula": "Bi", "share_of_atoms": 0.167}], "energy_above_that_mixture_meV_per_atom": 98}, "notes_on_the_results": {"notes": ["DFT reaches this structure both by itself and after a learned potential has taken the relaxation's first steps. No distortion of lower symmetry was looked for, except any that an order of spins or orbitals brings, so the crystal may be unstable against one.", "No lower state came from starting with parallel spins."]}, "run_times": {"relaxation_and_ground_state": ["The learned potential PET-MAD, first guess at the structure, which DFT may not use (12 atoms): 12 s on 4 vCPUs (Intel Xeon).", "Our DFT code, r²SCAN single point, 6 runs (12 atoms): from 14 s (144 k-points, light settings) to 48 s (450 k-points) on 4 vCPUs, summing to 2.6 min.", "Our DFT code, r²SCAN relaxation, 2 runs (12 atoms, 6 steps): 17 s (196 k-points) and 24 s (450 k-points) on 16 vCPUs (AMD EPYC).", "Our DFT code, r²SCAN relaxation (12 atoms, 75 k-points, 4 steps): 19 s on 4 vCPUs (Intel Xeon).", "Our DFT code, r²SCAN single point with band energies (12 atoms, 240 k-points, bands at 117 k-points): 23 s on 16 vCPUs (AMD EPYC).", "Our DFT code, r²SCAN single point with density of states (12 atoms, 100 k-points, 800-point k-mesh for the density of states): 12 s on 16 vCPUs (AMD EPYC).", "Our DFT code, r²SCAN+SOC single point with density of states (12 atoms, 100 k-points, 800-point k-mesh for the density of states): 56 s on 16 vCPUs (Intel Xeon).", "Together these used 48 vCPU-minutes."]}}